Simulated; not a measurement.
{"formula": "PdPt2", "space_group": "I4/mmm", "property": "magnetic moments under pressure", "method": {"name": "r²SCAN, from cells of slightly less and more volume with the shape and atoms relaxed, at 0 K", "program": "dft", "known_error": "In our tests of r²SCAN on three strongly magnetic metals, the net moment's fall with pressure was within 12% of the measured one in two of them, but three times too small in YFe₂, and in 29 crystals whose d ln m/d ln V was 1 or more, another meta-GGA found no magnetic order in half, and typically differed by a factor of two in the rest."}, "notes": ["The values leave out spin–orbit coupling.", "The remaining notes are on the crystal's structure and ground state.", "Another structure of this formula, one from our own calculations in space group P-1, lies 12 meV per atom below the crystal."], "caution": "The crystal's structure or ground state is in some doubt; see the notes after the results.", "structure": {"cell": {"a": 2.773, "c": 11.834}, "sites": [["Pd", "2a", 0, 0, 0], ["Pt", "4e", 0, 0, 0.3337]], "relaxed_in": "r²SCAN", "starting_structure": "a calculated one from the Alexandria database"}, "values": {"log_moment_slope_with_log_volume": null, "hydrostatic_bulk_modulus_GPa": null}, "ground_state": {"method": "r²SCAN", "program": "dft", "energy_above_hull_meV_per_atom": 14, "magnetic_order": "ferromagnetic"}, "notes_on_the_results": {"notes": ["The moments end in another state, even with no strain, so the numbers that follow may be far off, and don't count as results. With 2% less and more volume (steps of 0.02 in ln V), and the shape and atoms relaxed, in the same magnetic order, the pressure changes by +4.99 and −4.13 GPa, which is a bulk modulus of 228 GPa. Each 1% of volume changes a by 0.24% and c by 0.52%. The moments are lost when squeezed, so no slope is given. From the squeezed cell to the stretched one, the integral of the spin density's size is 0.000, 0.136 and 0.312 μB per atom.", "The remaining notes are on the crystal's structure and ground state.", "DFT often gives a metal weak moments that the real one lacks, so this one's may not be real.", "The moments vanish in a run with spin–orbit coupling, so the magnetic order that is given may exist only without it."]}, "run_times": {"this_property": ["r²SCAN relaxation in a fixed cell, 11 runs (6 atoms, 972 k-points, spin-polarised, 3 steps): 13 to 22 s each on 16 vCPUs (AMD EPYC), summing to 3.1 min."]}}